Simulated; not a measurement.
{"material": "amorphous Si₀.₆Zn₀.₄O₀.₉₇N₀.₄₂ on GaN", "family": "amorphous insulators on GaN and silicon carbide", "design": {"channel": "GaN", "host": "Si", "guest": "Zn", "share": 0.4, "nitrogen": 0.3}, "what": "one periodic stack of amorphous Si₀.₆Zn₀.₄O₀.₉₇N₀.₄₂ and GaN(0001), with two interfaces", "formula": "Ga120Zn23H18N146O61Si34", "method": "Quenched from the melt with the learned potential PET-MAD, and partly relaxed in r²SCAN with the channel's inner planes held. The barriers use this stack's line-up, HSE06 edges for the channel, and dielectric-dependent PBE0 edges for the vibrating glass. The channel is two mirrored halves, whose backs are capped with hydrogen and face each other across a gap.", "check_against_measurements": {"summary": "Barriers for holes were compared with 18 photoemission values from three groups, mostly of simple oxides on GaN. A change of insulator within one group's values was 0.63 eV off, against 1.03 eV for predicting no change, but among the metal oxides alone it was hardly better than predicting no change. Barriers for electrons failed the same check (1.6 eV off, no better than no change), and oxynitrides, the interface's own dipole and the other properties are unchecked.", "properties": {"barrier for holes": {"bar": "missed, with an error in a change of 0.63 eV, where 0.5 was allowed and predicting no change gives 1.03", "least_change_taken_as_resolved": "0.65 eV"}}, "failed": {"barrier for electrons": "an error in a change of 1.63 eV, against a bar of 0.50 and 1.60 for predicting no change"}}, "known_limit": "Against 12 measured cases on GaN and SiC, ten of this method's conduction edges were within about 0.8 eV, as often high as low. MgO's was about 3 eV too low, and that of an oxide of Al and Ti 1.5 eV too high. So a change in the barrier for electrons between insulators was no better than predicting none.", "caveats": ["By our own rule, a cell is partly crystallised if its cations' strongest Bragg peak is over half a perfect crystal's. Glassy ones have 0.15 to 0.4 of it, and some lie between.", "The hybrid's gaps of these glasses can miss those of real films by about 2 eV either way. Silica's is 9.9 eV against a measured 8.9 (Afanas'ev and Stesmans, 2000), and MgO's barriers on GaN are 2.3 eV for holes and 0.1 for electrons, against a measured 1.2 and 2.8 (Supardan and colleagues, 2019)."], "against_photoemission": "This very pair wasn't compared. In the check's SiO₂ on GaN, the barrier for holes is within 0.1 eV of the median of 2 series of measurements (whose values span 1.2 eV). Nitrogen moves the valence edge, and this design may miss by another amount.", "quench_ps": 14.1, "partly_crystallised": false, "strongest_bragg_peak_of_the_cations": 0.216, "barriers_ev": {"electrons": 1.899, "holes": 0.312}, "r2scan_gap_at_one_k_point_ev": 0.962, "largest_force_left_ev_angstrom": 0.042, "structure_from_learned_potential": {"lattice_angstrom": [[9.567, 5.524, 0.0], [-9.567, 5.524, 0.0], [0.0, 0.0, 47.809]], "sites_fractional": [["Ga", 0.0104, 0.4958, 0.5826], ["Ga", 0.1618, 0.8204, 0.5891], ["Ga", 0.0007, 0.9936, 0.5886], ["Ga", 0.1729, 0.3294, 0.5842], ["Ga", 0.339, 0.6777, 0.5884], ["Ga", 0.3353, 0.158, 0.5844], ["Ga", 0.5047, 0.4994, 0.5884], ["Ga", 0.6599, 0.8165, 0.5875], ["Ga", 0.5083, 0.9969, 0.5871], ["Ga", 0.6695, 0.3302, 0.5857], ["Ga", 0.8297, 0.6543, 0.5894], ["Ga", 0.8364, 0.1658, 0.586], ["N", 0.1711, 0.6653, 0.5721], ["N", 0.3326, 0.988, 0.5748], ["N", 0.1678, 0.1589, 0.5732], ["N", 0.3377, 0.5046, 0.5756], ["N", 0.5057, 0.8315, 0.5725], ["N", 0.5021, 0.3283, 0.5725], ["N", 0.6696, 0.6579, 0.5725], ["N", 0.831, 0.9921, 0.5761], ["N", 0.6698, 0.1659, 0.5723], ["N", 0.8395, 0.4945, 0.5741], ["N", 0.997, 0.8257, 0.5748], ["N", 0.0053, 0.3276, 0.5713], ["Ga", 0.1685, 0.668, 0.532], ["Ga", 0.333, 0.9971, 0.5332], ["Ga", 0.1662, 0.1648, 0.5322], ["Ga", 0.3352, 0.5023, 0.5334], ["Ga", 0.5008, 0.833, 0.5324], ["Ga", 0.5006, 0.3334, 0.5322], ["Ga", 0.6672, 0.6655, 0.5325], ["Ga", 0.8327, 0.9981, 0.5335], ["Ga", 0.6666, 0.1665, 0.5321], ["Ga", 0.8335, 0.5, 0.5326], ["Ga", 0.9993, 0.8318, 0.5337], ["Ga", 0.0002, 0.3323, 0.5312], ["N", 0.0, 0.5, 0.5192], ["N", 0.1667, 0.8333, 0.5192], ["N", 0.0, 0.0, 0.5192], ["N", 0.1667, 0.3333, 0.5192], ["N", 0.3333, 0.6667, 0.5192], ["N", 0.3333, 0.1667, 0.5192], ["N", 0.5, 0.5, 0.5192], ["N", 0.6667, 0.8333, 0.5192], ["N", 0.5, 0.0, 0.5192], ["N", 0.6667, 0.3333, 0.5192], ["N", 0.8333, 0.6667, 0.5192], ["N", 0.8333, 0.1667, 0.5192], ["Ga", 0.0, 0.5, 0.4782], ["Ga", 0.1667, 0.8333, 0.4782], ["Ga", 0.0, 0.0, 0.4782], ["Ga", 0.1667, 0.3333, 0.4782], ["Ga", 0.3333, 0.6667, 0.4782], ["Ga", 0.3333, 0.1667, 0.4782], ["Ga", 0.5, 0.5, 0.4782], ["Ga", 0.6667, 0.8333, 0.4782], ["Ga", 0.5, 0.0, 0.4782], ["Ga", 0.6667, 0.3333, 0.4782], ["Ga", 0.8333, 0.6667, 0.4782], ["Ga", 0.8333, 0.1667, 0.4782], ["N", 0.1667, 0.6667, 0.4648], ["N", 0.3333, 1.0, 0.4648], ["N", 0.1667, 0.1667, 0.4648], ["N", 0.3333, 0.5, 0.4648], ["N", 0.5, 0.8333, 0.4648], ["N", 0.5, 0.3333, 0.4648], ["N", 0.6667, 0.6667, 0.4648], ["N", 0.8333, 1.0, 0.4648], ["N", 0.6667, 0.1667, 0.4648], ["N", 0.8333, 0.5, 0.4648], ["N", 0.0, 0.8333, 0.4648], ["N", 1.0, 0.3333, 0.4648], ["Ga", 0.1667, 0.6667, 0.4239], ["Ga", 0.3333, 1.0, 0.4239], ["Ga", 0.1667, 0.1667, 0.4239], ["Ga", 0.3333, 0.5, 0.4239], ["Ga", 0.5, 0.8333, 0.4239], ["Ga", 0.5, 0.3333, 0.4239], ["Ga", 0.6667, 0.6667, 0.4239], ["Ga", 0.8333, 1.0, 0.4239], ["Ga", 0.6667, 0.1667, 0.4239], ["Ga", 0.8333, 0.5, 0.4239], ["Ga", 0.0, 0.8333, 0.4239], ["Ga", 1.0, 0.3333, 0.4239], ["N", 0.0, 0.5, 0.4105], ["N", 0.1667, 0.8333, 0.4105], ["N", 0.0, 0.0, 0.4105], ["N", 0.1667, 0.3333, 0.4105], ["N", 0.3333, 0.6667, 0.4105], ["N", 0.3333, 0.1667, 0.4105], ["N", 0.5, 0.5, 0.4105], ["N", 0.6667, 0.8333, 0.4105], ["N", 0.5, 0.0, 0.4105], ["N", 0.6667, 0.3333, 0.4105], ["N", 0.8333, 0.6667, 0.4105], ["N", 0.8333, 0.1667, 0.4105], ["Ga", 0.0, 0.5, 0.3696], ["Ga", 0.1667, 0.8333, 0.3696], ["Ga", 0.0, 0.0, 0.3696], ["Ga", 0.1667, 0.3333, 0.3696], ["Ga", 0.3333, 0.6667, 0.3696], ["Ga", 0.3333, 0.1667, 0.3696], ["Ga", 0.5, 0.5, 0.3696], ["Ga", 0.6667, 0.8333, 0.3696], ["Ga", 0.5, 0.0, 0.3696], ["Ga", 0.6667, 0.3333, 0.3696], ["Ga", 0.8333, 0.6667, 0.3696], ["Ga", 0.8333, 0.1667, 0.3696], ["N", 0.1667, 0.6667, 0.3562], ["N", 0.3333, 1.0, 0.3562], ["N", 0.1667, 0.1667, 0.3562], ["N", 0.3333, 0.5, 0.3562], ["N", 0.5, 0.8333, 0.3562], ["N", 0.5, 0.3333, 0.3562], ["N", 0.6667, 0.6667, 0.3562], ["N", 0.8333, 1.0, 0.3562], ["N", 0.6667, 0.1667, 0.3562], ["N", 0.8333, 0.5, 0.3562], ["N", 0.0, 0.8333, 0.3562], ["N", 1.0, 0.3333, 0.3562], ["H", 0.3333, 1.0, 0.3348], ["H", 0.1667, 0.1667, 0.3348], ["H", 0.3333, 0.5, 0.3348], ["H", 0.5, 0.8333, 0.3348], ["H", 0.6667, 0.6667, 0.3348], ["H", 0.6667, 0.1667, 0.3348], ["H", 0.8333, 0.5, 0.3348], ["H", 0.0, 0.8333, 0.3348], ["H", 1.0, 0.3333, 0.3348], ["Ga", 0.0007, 0.5056, 0.0006], ["Ga", 0.1571, 0.8349, 0.0001], ["Ga", 0.9992, 0.0053, 0.0003], ["Ga", 0.1632, 0.3389, 0.9997], ["Ga", 0.3305, 0.669, 0.9976], ["Ga", 0.3329, 0.1753, 0.9978], ["Ga", 0.5, 0.5003, 0.0001], ["Ga", 0.6616, 0.8345, 0.0031], ["Ga", 0.4923, 0.9983, 0.0021], ["Ga", 0.6599, 0.334, 0.0061], ["Ga", 0.8278, 0.6724, 0.0017], ["Ga", 0.8343, 0.1753, 0.9993], ["N", 0.166, 0.6724, 0.013], ["N", 0.3254, 0.0028, 0.0124], ["N", 0.1657, 0.1729, 0.0126], ["N", 0.3332, 0.5036, 0.0123], ["N", 0.4948, 0.8335, 0.0146], ["N", 0.4966, 0.3355, 0.0155], ["N", 0.6631, 0.6687, 0.0149], ["N", 0.8303, 0.0053, 0.0124], ["N", 0.6628, 0.1674, 0.0131], ["N", 0.8299, 0.5036, 0.0121], ["N", 0.9941, 0.8353, 0.0146], ["N", 0.9984, 0.3388, 0.0147], ["Ga", 0.1678, 0.6679, 0.054], ["Ga", 0.3316, 0.0007, 0.0539], ["Ga", 0.1672, 0.1681, 0.0537], ["Ga", 0.3331, 0.5007, 0.0536], ["Ga", 0.4984, 0.8321, 0.0549], ["Ga", 0.4979, 0.3333, 0.0556], ["Ga", 0.6657, 0.6662, 0.0552], ["Ga", 0.8337, 0.001, 0.0541], ["Ga", 0.6668, 0.1655, 0.0549], ["Ga", 0.8345, 0.5017, 0.0549], ["Ga", 0.0, 0.834, 0.0549], ["Ga", 0.0004, 0.3338, 0.0547], ["N", 0.0, 0.5, 0.0677], ["N", 0.1667, 0.8333, 0.0677], ["N", 0.0, 0.0, 0.0677], ["N", 0.1667, 0.3333, 0.0677], ["N", 0.3333, 0.6667, 0.0677], ["N", 0.3333, 0.1667, 0.0677], ["N", 0.5, 0.5, 0.0677], ["N", 0.6667, 0.8333, 0.0677], ["N", 0.5, 0.0, 0.0677], ["N", 0.6667, 0.3333, 0.0677], ["N", 0.8333, 0.6667, 0.0677], ["N", 0.8333, 0.1667, 0.0677], ["Ga", 0.0, 0.5, 0.1086], ["Ga", 0.1667, 0.8333, 0.1086], ["Ga", 0.0, 0.0, 0.1086], ["Ga", 0.1667, 0.3333, 0.1086], ["Ga", 0.3333, 0.6667, 0.1086], ["Ga", 0.3333, 0.1667, 0.1086], ["Ga", 0.5, 0.5, 0.1086], ["Ga", 0.6667, 0.8333, 0.1086], ["Ga", 0.5, 0.0, 0.1086], ["Ga", 0.6667, 0.3333, 0.1086], ["Ga", 0.8333, 0.6667, 0.1086], ["Ga", 0.8333, 0.1667, 0.1086], ["N", 0.1667, 0.6667, 0.122], ["N", 0.3333, 1.0, 0.122], ["N", 0.1667, 0.1667, 0.122], ["N", 0.3333, 0.5, 0.122], ["N", 0.5, 0.8333, 0.122], ["N", 0.5, 0.3333, 0.122], ["N", 0.6667, 0.6667, 0.122], ["N", 0.8333, 1.0, 0.122], ["N", 0.6667, 0.1667, 0.122], ["N", 0.8333, 0.5, 0.122], ["N", 0.0, 0.8333, 0.122], ["N", 1.0, 0.3333, 0.122], ["Ga", 0.1667, 0.6667, 0.163], ["Ga", 0.3333, 1.0, 0.163], ["Ga", 0.1667, 0.1667, 0.163], ["Ga", 0.3333, 0.5, 0.163], ["Ga", 0.5, 0.8333, 0.163], ["Ga", 0.5, 0.3333, 0.163], ["Ga", 0.6667, 0.6667, 0.163], ["Ga", 0.8333, 1.0, 0.163], ["Ga", 0.6667, 0.1667, 0.163], ["Ga", 0.8333, 0.5, 0.163], ["Ga", 0.0, 0.8333, 0.163], ["Ga", 1.0, 0.3333, 0.163], ["N", 0.0, 0.5, 0.1764], ["N", 0.1667, 0.8333, 0.1764], ["N", 0.0, 0.0, 0.1764], ["N", 0.1667, 0.3333, 0.1764], ["N", 0.3333, 0.6667, 0.1764], ["N", 0.3333, 0.1667, 0.1764], ["N", 0.5, 0.5, 0.1764], ["N", 0.6667, 0.8333, 0.1764], ["N", 0.5, 0.0, 0.1764], ["N", 0.6667, 0.3333, 0.1764], ["N", 0.8333, 0.6667, 0.1764], ["N", 0.8333, 0.1667, 0.1764], ["Ga", 0.0, 0.5, 0.2173], ["Ga", 0.1667, 0.8333, 0.2173], ["Ga", 0.0, 0.0, 0.2173], ["Ga", 0.1667, 0.3333, 0.2173], ["Ga", 0.3333, 0.6667, 0.2173], ["Ga", 0.3333, 0.1667, 0.2173], ["Ga", 0.5, 0.5, 0.2173], ["Ga", 0.6667, 0.8333, 0.2173], ["Ga", 0.5, 0.0, 0.2173], ["Ga", 0.6667, 0.3333, 0.2173], ["Ga", 0.8333, 0.6667, 0.2173], ["Ga", 0.8333, 0.1667, 0.2173], ["N", 0.1667, 0.6667, 0.2307], ["N", 0.3333, 1.0, 0.2307], ["N", 0.1667, 0.1667, 0.2307], ["N", 0.3333, 0.5, 0.2307], ["N", 0.5, 0.8333, 0.2307], ["N", 0.5, 0.3333, 0.2307], ["N", 0.6667, 0.6667, 0.2307], ["N", 0.8333, 1.0, 0.2307], ["N", 0.6667, 0.1667, 0.2307], ["N", 0.8333, 0.5, 0.2307], ["N", 0.0, 0.8333, 0.2307], ["N", 1.0, 0.3333, 0.2307], ["H", 0.3333, 1.0, 0.252], ["H", 0.1667, 0.1667, 0.252], ["H", 0.3333, 0.5, 0.252], ["H", 0.5, 0.8333, 0.252], ["H", 0.6667, 0.6667, 0.252], ["H", 0.6667, 0.1667, 0.252], ["H", 0.8333, 0.5, 0.252], ["H", 0.0, 0.8333, 0.252], ["H", 1.0, 0.3333, 0.252], ["O", 0.7153, 0.4656, 0.6798], ["Si", 0.9264, 0.8647, 0.8274], ["Zn", 0.215, 0.3114, 0.8864], ["Si", 0.5374, 0.1445, 0.8029], ["N", 0.4209, 0.8845, 0.7456], ["O", 0.1401, 0.3634, 0.9617], ["N", 0.638, 0.6678, 0.9141], ["O", 0.0881, 0.2765, 0.8111], ["Si", 0.9992, 0.1628, 0.8361], ["Si", 0.0205, 0.3357, 0.6344], ["O", 0.9234, 0.5042, 0.6524], ["N", 0.2157, 0.7708, 0.902], ["N", 0.1877, 0.7767, 0.7847], ["O", 0.3358, 0.7732, 0.6218], ["Zn", 0.2694, 0.8832, 0.8182], ["Si", 0.2835, 0.5085, 0.7407], ["N", 0.145, 0.7593, 0.7253], ["O", 0.7401, 0.8037, 0.6676], ["N", 0.5462, 0.5048, 0.962], ["Zn", 0.2596, 0.1016, 0.7746], ["N", 0.9515, 0.1515, 0.7072], ["O", 0.8572, 0.2278, 0.9626], ["Zn", 0.5584, 0.829, 0.7365], ["O", 0.4493, 0.6177, 0.7376], ["Zn", 0.2592, 0.1367, 0.7103], ["O", 0.5897, 0.8249, 0.8214], ["Si", 0.9955, 0.3602, 0.9497], ["N", 0.3669, 0.0992, 0.8075], ["O", 0.6178, 0.7903, 0.9641], ["Si", 0.5863, 0.9819, 0.8901], ["N", 0.9527, 0.782, 0.7611], ["N", 0.3719, 0.4041, 0.916], ["Si", 0.8, 0.783, 0.7691], ["O", 0.5742, 0.3326, 0.9203], ["Zn", 0.8836, 0.8048, 0.6418], ["O", 0.6662, 0.6271, 0.7731], ["Si", 0.5391, 0.2225, 0.8944], ["N", 0.6844, 0.3137, 0.809], ["O", 0.2177, 0.6035, 0.7507], ["O", 0.0057, 0.9883, 0.9627], ["N", 0.5779, 0.3164, 0.8627], ["Zn", 0.8569, 0.3507, 0.7874], ["O", 0.9085, 0.5492, 0.7898], ["N", 0.3797, 0.2098, 0.9605], ["Zn", 0.962, 0.0297, 0.7361], ["N", 0.6519, 0.3163, 0.6296], ["Si", 0.9818, 0.848, 0.9478], ["Zn", 0.0856, 0.5677, 0.7064], ["O", 0.7021, 0.1673, 0.6713], ["O", 0.0873, 0.7477, 0.6248], ["O", 0.0996, 0.8097, 0.9613], ["Si", 0.4945, 0.4043, 0.8495], ["O", 0.4641, 0.2927, 0.6692], ["O", 0.4277, 0.8949, 0.8727], ["O", 0.8364, 0.0913, 0.8245], ["N", 0.3782, 0.0831, 0.9017], ["Si", 0.771, 0.488, 0.6473], ["Zn", 0.5581, 0.5197, 0.7386], ["Si", 0.5773, 0.0494, 0.6912], ["O", 0.0446, 0.942, 0.7129], ["O", 0.6426, 0.1542, 0.8924], ["O", 0.0093, 0.9862, 0.628], ["N", 0.5706, 0.0188, 0.6249], ["Si", 0.0987, 0.287, 0.6923], ["Zn", 0.869, 0.2531, 0.7238], ["O", 0.128, 0.2878, 0.6222], ["Zn", 0.9255, 0.2971, 0.8827], ["Si", 0.465, 0.0578, 0.7435], ["Si", 0.0873, 0.2666, 0.7771], ["Si", 0.496, 0.8369, 0.9482], ["Si", 0.5785, 0.7031, 0.6548], ["O", 0.4712, 0.422, 0.6235], ["O", 0.6442, 0.9587, 0.7045], ["N", 0.4235, 0.965, 0.6731], ["Si", 0.0829, 0.6228, 0.6428], ["O", 0.0119, 0.5099, 0.9618], ["O", 0.5776, 0.1402, 0.718], ["N", 0.2223, 0.2499, 0.6801], ["N", 0.3283, 0.083, 0.7404], ["O", 0.0433, 0.3502, 0.6678], ["O", 0.0079, 0.7828, 0.8182], ["Si", 0.4782, 0.5657, 0.8984], ["O", 0.176, 0.4294, 0.7133], ["O", 0.0398, 0.0325, 0.8327], ["O", 0.6907, 0.9795, 0.8669], ["N", 0.3526, 0.6092, 0.8952], ["O", 0.9662, 0.8367, 0.9151], ["N", 0.5674, 0.8988, 0.9185], ["Si", 0.016, 0.7177, 0.787], ["Si", 0.6533, 0.6673, 0.9486], ["Si", 0.4807, 0.2926, 0.6357], ["O", 0.8927, 0.4317, 0.7154], ["O", 0.0931, 0.502, 0.6215], ["O", 0.571, 0.1328, 0.7705], ["Si", 0.6723, 0.9802, 0.8327], ["O", 0.5704, 0.4856, 0.8208], ["O", 0.3418, 0.1512, 0.6243], ["Zn", 0.0489, 0.5444, 0.8486], ["O", 0.9521, 0.2803, 0.7657], ["Zn", 0.6939, 0.479, 0.7876], ["N", 0.8745, 0.4054, 0.8571], ["O", 0.7669, 0.8737, 0.7471], ["Si", 0.0106, 0.7937, 0.7266], ["O", 0.8846, 0.668, 0.7088], ["O", 0.4072, 0.3831, 0.7167], ["O", 0.8181, 0.7183, 0.9616], ["O", 0.8294, 0.8499, 0.8007], ["O", 0.1702, 0.662, 0.6714], ["O", 0.6864, 0.4505, 0.7374], ["O", 0.231, 0.671, 0.8495], ["O", 0.495, 0.7829, 0.6629], ["N", 0.7853, 0.6198, 0.6281], ["Zn", 0.8054, 0.7769, 0.8924], ["Zn", 0.398, 0.0673, 0.942], ["Zn", 0.1699, 0.6973, 0.9395], ["N", 0.8547, 0.2308, 0.6239], ["Si", 0.4045, 0.3878, 0.6832], ["O", 0.2253, 0.9377, 0.8558], ["Si", 0.4607, 0.3558, 0.9401], ["O", 0.4877, 0.5495, 0.6712], ["O", 0.2376, 0.3902, 0.765], ["O", 0.0835, 0.1216, 0.7685], ["Si", 0.2924, 0.9287, 0.8852], ["Zn", 0.6223, 0.68, 0.8281], ["O", 0.8179, 0.7872, 0.8525], ["N", 0.3382, 0.6897, 0.9576], ["Zn", 0.2719, 0.8501, 0.6949], ["O", 0.5778, 0.0525, 0.8243], ["Si", 0.304, 0.7138, 0.8807], ["Si", 0.2528, 0.7673, 0.753], ["Zn", 0.2859, 0.5143, 0.9351], ["Si", 0.7881, 0.497, 0.7107], ["Zn", 0.8109, 0.9774, 0.6875], ["Si", 0.4492, 0.8797, 0.6449], ["O", 0.5286, 0.5448, 0.8672], ["O", 0.5835, 0.711, 0.6208], ["O", 0.329, 0.2975, 0.8525], ["O", 0.4849, 0.9697, 0.9638], ["Si", 0.6934, 0.1779, 0.6374], ["N", 0.0379, 0.2265, 0.8683], ["Zn", 0.2609, 0.1132, 0.8388], ["Si", 0.7208, 0.3474, 0.8436], ["Zn", 0.1689, 0.1496, 0.6432], ["O", 0.0147, 0.3803, 0.9169]]}, "structure_after_r2scan": {"lattice_angstrom": [[9.567, 5.524, 0.0], [-9.567, 5.524, 0.0], [0.0, 0.0, 47.809]], "sites_fractional": [["Ga", 0.0107, 0.496, 0.583], ["Ga", 0.1626, 0.8206, 0.5891], ["Ga", 0.0015, 0.9939, 0.5888], ["Ga", 0.1727, 0.3295, 0.5845], ["Ga", 0.3394, 0.6785, 0.5885], ["Ga", 0.3356, 0.1586, 0.5847], ["Ga", 0.5047, 0.4999, 0.5882], ["Ga", 0.6599, 0.8165, 0.5875], ["Ga", 0.5087, 0.997, 0.5871], ["Ga", 0.6695, 0.3305, 0.586], ["Ga", 0.8305, 0.6549, 0.5896], ["Ga", 0.8367, 0.1665, 0.5861], ["N", 0.1711, 0.6652, 0.5721], ["N", 0.333, 0.9888, 0.5747], ["N", 0.1683, 0.1595, 0.5733], ["N", 0.3374, 0.5048, 0.5756], ["N", 0.5059, 0.8318, 0.5724], ["N", 0.5027, 0.3284, 0.5725], ["N", 0.6702, 0.6583, 0.5725], ["N", 0.8316, 0.9926, 0.5761], ["N", 0.6705, 0.1669, 0.5723], ["N", 0.8398, 0.4945, 0.5742], ["N", 0.9978, 0.8262, 0.5748], ["N", 0.0059, 0.3284, 0.5713], ["Ga", 0.1685, 0.668, 0.5321], ["Ga", 0.333, 0.9972, 0.5333], ["Ga", 0.1662, 0.1649, 0.5324], ["Ga", 0.3349, 0.5023, 0.5336], ["Ga", 0.5009, 0.8331, 0.5325], ["Ga", 0.5007, 0.3333, 0.5323], ["Ga", 0.6673, 0.6655, 0.5326], ["Ga", 0.8327, 0.9981, 0.5337], ["Ga", 0.6667, 0.1669, 0.5322], ["Ga", 0.8336, 0.5001, 0.5328], ["Ga", 0.9993, 0.8319, 0.5338], ["Ga", 0.0003, 0.3324, 0.5314], ["N", 0.0, 0.5, 0.5192], ["N", 0.1667, 0.8333, 0.5192], ["N", 0.0, 0.0, 0.5192], ["N", 0.1667, 0.3333, 0.5192], ["N", 0.3333, 0.6667, 0.5192], ["N", 0.3333, 0.1667, 0.5192], ["N", 0.5, 0.5, 0.5192], ["N", 0.6667, 0.8333, 0.5192], ["N", 0.5, 0.0, 0.5192], ["N", 0.6667, 0.3333, 0.5192], ["N", 0.8333, 0.6667, 0.5192], ["N", 0.8333, 0.1667, 0.5192], ["Ga", 0.0, 0.5, 0.4782], ["Ga", 0.1667, 0.8333, 0.4782], ["Ga", 0.0, 0.0, 0.4782], ["Ga", 0.1667, 0.3333, 0.4782], ["Ga", 0.3333, 0.6667, 0.4782], ["Ga", 0.3333, 0.1667, 0.4782], ["Ga", 0.5, 0.5, 0.4782], ["Ga", 0.6667, 0.8333, 0.4782], ["Ga", 0.5, 0.0, 0.4782], ["Ga", 0.6667, 0.3333, 0.4782], ["Ga", 0.8333, 0.6667, 0.4782], ["Ga", 0.8333, 0.1667, 0.4782], ["N", 0.1667, 0.6667, 0.4648], ["N", 0.3333, 1.0, 0.4648], ["N", 0.1667, 0.1667, 0.4648], ["N", 0.3333, 0.5, 0.4648], ["N", 0.5, 0.8333, 0.4648], ["N", 0.5, 0.3333, 0.4648], ["N", 0.6667, 0.6667, 0.4648], ["N", 0.8333, 1.0, 0.4648], ["N", 0.6667, 0.1667, 0.4648], ["N", 0.8333, 0.5, 0.4648], ["N", 0.0, 0.8333, 0.4648], ["N", 1.0, 0.3333, 0.4648], ["Ga", 0.1667, 0.6667, 0.4239], ["Ga", 0.3333, 1.0, 0.4239], ["Ga", 0.1667, 0.1667, 0.4239], ["Ga", 0.3333, 0.5, 0.4239], ["Ga", 0.5, 0.8333, 0.4239], ["Ga", 0.5, 0.3333, 0.4239], ["Ga", 0.6667, 0.6667, 0.4239], ["Ga", 0.8333, 1.0, 0.4239], ["Ga", 0.6667, 0.1667, 0.4239], ["Ga", 0.8333, 0.5, 0.4239], ["Ga", 0.0, 0.8333, 0.4239], ["Ga", 1.0, 0.3333, 0.4239], ["N", 0.0, 0.5, 0.4105], ["N", 0.1667, 0.8333, 0.4105], ["N", 0.0, 0.0, 0.4105], ["N", 0.1667, 0.3333, 0.4105], ["N", 0.3333, 0.6667, 0.4105], ["N", 0.3333, 0.1667, 0.4105], ["N", 0.5, 0.5, 0.4105], ["N", 0.6667, 0.8333, 0.4105], ["N", 0.5, 0.0, 0.4105], ["N", 0.6667, 0.3333, 0.4105], ["N", 0.8333, 0.6667, 0.4105], ["N", 0.8333, 0.1667, 0.4105], ["Ga", 0.0, 0.5, 0.3696], ["Ga", 0.1667, 0.8333, 0.3696], ["Ga", 0.0, 0.0, 0.3696], ["Ga", 0.1667, 0.3333, 0.3696], ["Ga", 0.3333, 0.6667, 0.3696], ["Ga", 0.3333, 0.1667, 0.3696], ["Ga", 0.5, 0.5, 0.3696], ["Ga", 0.6667, 0.8333, 0.3696], ["Ga", 0.5, 0.0, 0.3696], ["Ga", 0.6667, 0.3333, 0.3696], ["Ga", 0.8333, 0.6667, 0.3696], ["Ga", 0.8333, 0.1667, 0.3696], ["N", 0.1667, 0.6667, 0.3562], ["N", 0.3333, 1.0, 0.3562], ["N", 0.1667, 0.1667, 0.3562], ["N", 0.3333, 0.5, 0.3562], ["N", 0.5, 0.8333, 0.3562], ["N", 0.5, 0.3333, 0.3562], ["N", 0.6667, 0.6667, 0.3562], ["N", 0.8333, 1.0, 0.3562], ["N", 0.6667, 0.1667, 0.3562], ["N", 0.8333, 0.5, 0.3562], ["N", 0.0, 0.8333, 0.3562], ["N", 1.0, 0.3333, 0.3562], ["H", 0.3333, 1.0, 0.3348], ["H", 0.1667, 0.1667, 0.3348], ["H", 0.3333, 0.5, 0.3348], ["H", 0.5, 0.8333, 0.3348], ["H", 0.6667, 0.6667, 0.3348], ["H", 0.6667, 0.1667, 0.3348], ["H", 0.8333, 0.5, 0.3348], ["H", 0.0, 0.8333, 0.3348], ["H", 1.0, 0.3333, 0.3348], ["Ga", 0.0003, 0.5063, 0.0003], ["Ga", 0.157, 0.8355, 0.9995], ["Ga", 0.9994, 0.0064, 0.9999], ["Ga", 0.1634, 0.3396, 0.9997], ["Ga", 0.3298, 0.669, 0.9968], ["Ga", 0.3337, 0.1765, 0.9974], ["Ga", 0.5003, 0.501, 0.9997], ["Ga", 0.6611, 0.835, 0.0026], ["Ga", 0.4919, 0.9985, 0.0018], ["Ga", 0.6588, 0.3349, 0.0048], ["Ga", 0.8278, 0.6737, 0.0012], ["Ga", 0.8346, 0.1769, 0.9985], ["N", 0.166, 0.6732, 0.0128], ["N", 0.3254, 0.0034, 0.0123], ["N", 0.1658, 0.1733, 0.0126], ["N", 0.3335, 0.5046, 0.0122], ["N", 0.4945, 0.8336, 0.0144], ["N", 0.4968, 0.3367, 0.0155], ["N", 0.6636, 0.67, 0.0148], ["N", 0.8302, 0.0064, 0.0121], ["N", 0.663, 0.1686, 0.0127], ["N", 0.8295, 0.5046, 0.012], ["N", 0.9942, 0.8364, 0.0144], ["N", 0.9979, 0.3395, 0.0146], ["Ga", 0.168, 0.6682, 0.0537], ["Ga", 0.3313, 0.0006, 0.0536], ["Ga", 0.1673, 0.1682, 0.0535], ["Ga", 0.3333, 0.501, 0.0534], ["Ga", 0.4982, 0.8321, 0.0546], ["Ga", 0.498, 0.3335, 0.0554], ["Ga", 0.6658, 0.6664, 0.0549], ["Ga", 0.8336, 0.0013, 0.0538], ["Ga", 0.6668, 0.1659, 0.0545], ["Ga", 0.8342, 0.5016, 0.0545], ["Ga", 0.9999, 0.8341, 0.0546], ["Ga", 0.0004, 0.3339, 0.0545], ["N", 0.0, 0.5, 0.0677], ["N", 0.1667, 0.8333, 0.0677], ["N", 0.0, 0.0, 0.0677], ["N", 0.1667, 0.3333, 0.0677], ["N", 0.3333, 0.6667, 0.0677], ["N", 0.3333, 0.1667, 0.0677], ["N", 0.5, 0.5, 0.0677], ["N", 0.6667, 0.8333, 0.0677], ["N", 0.5, 0.0, 0.0677], ["N", 0.6667, 0.3333, 0.0677], ["N", 0.8333, 0.6667, 0.0677], ["N", 0.8333, 0.1667, 0.0677], ["Ga", 0.0, 0.5, 0.1086], ["Ga", 0.1667, 0.8333, 0.1086], ["Ga", 0.0, 0.0, 0.1086], ["Ga", 0.1667, 0.3333, 0.1086], ["Ga", 0.3333, 0.6667, 0.1086], ["Ga", 0.3333, 0.1667, 0.1086], ["Ga", 0.5, 0.5, 0.1086], ["Ga", 0.6667, 0.8333, 0.1086], ["Ga", 0.5, 0.0, 0.1086], ["Ga", 0.6667, 0.3333, 0.1086], ["Ga", 0.8333, 0.6667, 0.1086], ["Ga", 0.8333, 0.1667, 0.1086], ["N", 0.1667, 0.6667, 0.122], ["N", 0.3333, 1.0, 0.122], ["N", 0.1667, 0.1667, 0.122], ["N", 0.3333, 0.5, 0.122], ["N", 0.5, 0.8333, 0.122], ["N", 0.5, 0.3333, 0.122], ["N", 0.6667, 0.6667, 0.122], ["N", 0.8333, 1.0, 0.122], ["N", 0.6667, 0.1667, 0.122], ["N", 0.8333, 0.5, 0.122], ["N", 0.0, 0.8333, 0.122], ["N", 1.0, 0.3333, 0.122], ["Ga", 0.1667, 0.6667, 0.163], ["Ga", 0.3333, 1.0, 0.163], ["Ga", 0.1667, 0.1667, 0.163], ["Ga", 0.3333, 0.5, 0.163], ["Ga", 0.5, 0.8333, 0.163], ["Ga", 0.5, 0.3333, 0.163], ["Ga", 0.6667, 0.6667, 0.163], ["Ga", 0.8333, 1.0, 0.163], ["Ga", 0.6667, 0.1667, 0.163], ["Ga", 0.8333, 0.5, 0.163], ["Ga", 0.0, 0.8333, 0.163], ["Ga", 1.0, 0.3333, 0.163], ["N", 0.0, 0.5, 0.1764], ["N", 0.1667, 0.8333, 0.1764], ["N", 0.0, 0.0, 0.1764], ["N", 0.1667, 0.3333, 0.1764], ["N", 0.3333, 0.6667, 0.1764], ["N", 0.3333, 0.1667, 0.1764], ["N", 0.5, 0.5, 0.1764], ["N", 0.6667, 0.8333, 0.1764], ["N", 0.5, 0.0, 0.1764], ["N", 0.6667, 0.3333, 0.1764], ["N", 0.8333, 0.6667, 0.1764], ["N", 0.8333, 0.1667, 0.1764], ["Ga", 0.0, 0.5, 0.2173], ["Ga", 0.1667, 0.8333, 0.2173], ["Ga", 0.0, 0.0, 0.2173], ["Ga", 0.1667, 0.3333, 0.2173], ["Ga", 0.3333, 0.6667, 0.2173], ["Ga", 0.3333, 0.1667, 0.2173], ["Ga", 0.5, 0.5, 0.2173], ["Ga", 0.6667, 0.8333, 0.2173], ["Ga", 0.5, 0.0, 0.2173], ["Ga", 0.6667, 0.3333, 0.2173], ["Ga", 0.8333, 0.6667, 0.2173], ["Ga", 0.8333, 0.1667, 0.2173], ["N", 0.1667, 0.6667, 0.2307], ["N", 0.3333, 1.0, 0.2307], ["N", 0.1667, 0.1667, 0.2307], ["N", 0.3333, 0.5, 0.2307], ["N", 0.5, 0.8333, 0.2307], ["N", 0.5, 0.3333, 0.2307], ["N", 0.6667, 0.6667, 0.2307], ["N", 0.8333, 1.0, 0.2307], ["N", 0.6667, 0.1667, 0.2307], ["N", 0.8333, 0.5, 0.2307], ["N", 0.0, 0.8333, 0.2307], ["N", 1.0, 0.3333, 0.2307], ["H", 0.3333, 1.0, 0.252], ["H", 0.1667, 0.1667, 0.252], ["H", 0.3333, 0.5, 0.252], ["H", 0.5, 0.8333, 0.252], ["H", 0.6667, 0.6667, 0.252], ["H", 0.6667, 0.1667, 0.252], ["H", 0.8333, 0.5, 0.252], ["H", 0.0, 0.8333, 0.252], ["H", 1.0, 0.3333, 0.252], ["O", 0.7164, 0.4678, 0.6803], ["Si", 0.9316, 0.8654, 0.8276], ["Zn", 0.2214, 0.3051, 0.8863], ["Si", 0.5457, 0.1469, 0.8033], ["N", 0.4255, 0.8896, 0.7448], ["O", 0.1412, 0.3629, 0.962], ["N", 0.6395, 0.6691, 0.914], ["O", 0.0935, 0.2771, 0.8117], ["Si", 0.0051, 0.1618, 0.8364], ["Si", 0.0211, 0.3372, 0.635], ["O", 0.9227, 0.5051, 0.6521], ["N", 0.2171, 0.7714, 0.9012], ["N", 0.193, 0.7826, 0.7845], ["O", 0.337, 0.7788, 0.6212], ["Zn", 0.2768, 0.8844, 0.8186], ["Si", 0.2855, 0.5134, 0.7411], ["N", 0.1483, 0.7669, 0.7252], ["O", 0.7392, 0.8063, 0.6672], ["N", 0.5502, 0.5054, 0.9619], ["Zn", 0.2669, 0.1022, 0.7747], ["N", 0.95, 0.1545, 0.7075], ["O", 0.8592, 0.2293, 0.9617], ["Zn", 0.5638, 0.8327, 0.7375], ["O", 0.4513, 0.621, 0.7373], ["Zn", 0.2623, 0.1442, 0.7113], ["O", 0.5956, 0.8254, 0.8207], ["Si", 0.9996, 0.3625, 0.9495], ["N", 0.3743, 0.0988, 0.8076], ["O", 0.6164, 0.7893, 0.9639], ["Si", 0.5896, 0.9841, 0.8901], ["N", 0.9552, 0.7837, 0.7613], ["N", 0.3746, 0.4052, 0.9156], ["Si", 0.8039, 0.7861, 0.7695], ["O", 0.5776, 0.3341, 0.9201], ["Zn", 0.8838, 0.8053, 0.6424], ["O", 0.6697, 0.6305, 0.7738], ["Si", 0.543, 0.2242, 0.8941], ["N", 0.6927, 0.3159, 0.8091], ["O", 0.22, 0.6102, 0.7492], ["O", 0.0062, 0.9909, 0.9623], ["N", 0.584, 0.3183, 0.8626], ["Zn", 0.8663, 0.3498, 0.7891], ["O", 0.9168, 0.5493, 0.7886], ["N", 0.3866, 0.2116, 0.9604], ["Zn", 0.9648, 0.0369, 0.737], ["N", 0.6518, 0.3175, 0.6296], ["Si", 0.9823, 0.8504, 0.9474], ["Zn", 0.0887, 0.5729, 0.7079], ["O", 0.7048, 0.167, 0.6712], ["O", 0.0863, 0.7467, 0.6245], ["O", 0.1, 0.8119, 0.9609], ["Si", 0.5012, 0.4062, 0.8493], ["O", 0.4643, 0.2955, 0.6692], ["O", 0.4306, 0.8985, 0.8729], ["O", 0.8423, 0.0904, 0.825], ["N", 0.3808, 0.0857, 0.9015], ["Si", 0.7705, 0.4901, 0.6478], ["Zn", 0.5597, 0.5248, 0.7394], ["Si", 0.5805, 0.0493, 0.6914], ["O", 0.0435, 0.9461, 0.7131], ["O", 0.6449, 0.1548, 0.892], ["O", 0.0112, 0.9863, 0.628], ["N", 0.5728, 0.0207, 0.6246], ["Si", 0.0982, 0.2894, 0.6931], ["Zn", 0.8576, 0.2499, 0.7235], ["O", 0.1273, 0.2882, 0.6224], ["Zn", 0.9466, 0.313, 0.8814], ["Si", 0.4734, 0.0637, 0.7437], ["Si", 0.0936, 0.2702, 0.7777], ["Si", 0.4942, 0.8356, 0.9476], ["Si", 0.5776, 0.7047, 0.6548], ["O", 0.4711, 0.4224, 0.623], ["O", 0.6431, 0.954, 0.7038], ["N", 0.4273, 0.9696, 0.6729], ["Si", 0.0825, 0.6238, 0.6431], ["O", 0.0121, 0.5102, 0.9617], ["O", 0.591, 0.1444, 0.7184], ["N", 0.2225, 0.2527, 0.6805], ["N", 0.3371, 0.0887, 0.7399], ["O", 0.0446, 0.3526, 0.6682], ["O", 0.0072, 0.7777, 0.8184], ["Si", 0.4811, 0.567, 0.8977], ["O", 0.1793, 0.4316, 0.7136], ["O", 0.0468, 0.0329, 0.8324], ["O", 0.6908, 0.9753, 0.867], ["N", 0.3566, 0.6113, 0.8937], ["O", 0.9676, 0.8401, 0.9148], ["N", 0.5702, 0.9008, 0.9187], ["Si", 0.0204, 0.7187, 0.7869], ["Si", 0.6536, 0.6684, 0.9483], ["Si", 0.4803, 0.294, 0.6359], ["O", 0.8942, 0.4345, 0.7154], ["O", 0.0941, 0.5035, 0.6218], ["O", 0.5787, 0.1361, 0.7707], ["Si", 0.6777, 0.9797, 0.8329], ["O", 0.5779, 0.4854, 0.8205], ["O", 0.3416, 0.1528, 0.6243], ["Zn", 0.0524, 0.5612, 0.8476], ["O", 0.9576, 0.2812, 0.7661], ["Zn", 0.7048, 0.4802, 0.7858], ["N", 0.8836, 0.4137, 0.8568], ["O", 0.7696, 0.8762, 0.7475], ["Si", 0.0125, 0.7988, 0.7268], ["O", 0.8871, 0.6718, 0.7087], ["O", 0.4129, 0.3858, 0.7168], ["O", 0.8194, 0.7214, 0.9614], ["O", 0.8362, 0.8546, 0.8009], ["O", 0.1694, 0.6648, 0.6717], ["O", 0.6898, 0.456, 0.7381], ["O", 0.2376, 0.6808, 0.8483], ["O", 0.4906, 0.7812, 0.6623], ["N", 0.7844, 0.6205, 0.6281], ["Zn", 0.8057, 0.7774, 0.8919], ["Zn", 0.4018, 0.0673, 0.9415], ["Zn", 0.1698, 0.6979, 0.9386], ["N", 0.8558, 0.2337, 0.6237], ["Si", 0.4054, 0.3904, 0.6836], ["O", 0.2262, 0.9393, 0.8558], ["Si", 0.4642, 0.3575, 0.9397], ["O", 0.4875, 0.5506, 0.6709], ["O", 0.2421, 0.3984, 0.7659], ["O", 0.0938, 0.1284, 0.7682], ["Si", 0.2943, 0.931, 0.885], ["Zn", 0.6276, 0.6791, 0.8261], ["O", 0.8218, 0.7889, 0.8525], ["N", 0.3365, 0.6875, 0.9567], ["Zn", 0.2751, 0.8533, 0.6948], ["O", 0.5858, 0.054, 0.8243], ["Si", 0.3081, 0.7173, 0.8799], ["Si", 0.2572, 0.7747, 0.7528], ["Zn", 0.2804, 0.5122, 0.9327], ["Si", 0.7908, 0.5011, 0.7112], ["Zn", 0.8141, 0.9775, 0.6886], ["Si", 0.4501, 0.8827, 0.6448], ["O", 0.5352, 0.5457, 0.8672], ["O", 0.5822, 0.7121, 0.6206], ["O", 0.3357, 0.2997, 0.8522], ["O", 0.4813, 0.9668, 0.9637], ["Si", 0.6946, 0.1795, 0.6376], ["N", 0.0444, 0.2246, 0.8687], ["Zn", 0.2683, 0.116, 0.8384], ["Si", 0.7281, 0.3526, 0.8436], ["Zn", 0.1674, 0.1492, 0.6443], ["O", 0.031, 0.3913, 0.917]]}, "definitions": "The barrier for holes is the channel's valence edge less the insulator's, and that for electrons is the insulator's conduction edge less the channel's. By our own rule, the glass's valence edge passes over one filled level for every 20 anions, which in oxides usually puts it 0.2 to 0.7 eV under the highest, and with nitrogen can put it further. Its conduction edge passes over up to as many empty levels that are spread over fewer than ten atoms.", "run_times": ["r²SCAN and HSE06 on the channel's crystal (4 atoms): 11 s on 16 vCPUs (Intel Xeon).", "melt, quench and vibrations of the glass with PET-MAD, 6 runs (127 atoms): 2,992 to 5,861 s each on 4 vCPUs (AMD EPYC).", "r²SCAN relaxation of the glass in the DFT code, 6 runs (127 atoms): 244 to 773 s each on 16 vCPUs (AMD EPYC, Intel Xeon).", "levels of the glass in the DFT code, once with HSE06 and twice with dielectric-dependent PBE0, 6 runs (127 atoms): 293 to 656 s each on 16 vCPUs (AMD EPYC, Intel Xeon).", "melt and quench of the insulator on the channel with PET-MAD, 10 runs (312 atoms): 905 to 1,688 s each on 16 vCPUs (AMD EPYC, Intel Xeon).", "r²SCAN relaxation of the stack in the DFT code, 10 runs (402 atoms): 441 to 1,373 s each on 16 vCPUs (AMD EPYC, Intel Xeon)."]}